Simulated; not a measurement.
{"fragment": "SiI2N(CH3)2", "formula": "SiC2H6NI2", "face": "C54-TiSi₂(111)", "about": "Part of a network of reactions for the thermal atomic layer deposition of TiSi2 on itself. The slab was cut from the crystal at rev-vdW-DF2's lattice (a = 4.805, b = 8.267, c = 8.541 Å), and is 6.9 Å thick, with its lowest 42% of atoms held and Si outermost. In rev-vdW-DF2 it had the lowest surface energy of 26 endings of 9 low-index faces that aren't polar, each in its smallest cell, at chemical potentials midway between those of the film's equilibria with its two neighbouring solids. In rev-vdW-DF2's tests of this slab with Cl, CO and an adatom, a finer k-mesh than the energies' moved an energy of adsorption by up to 0.01 eV (1.1%), a wider cell (where the site was the same) by 0.006 eV (0.5%), and more held layers by 0.04 eV (3.5%), where the percentages are of those energies' mean size. The film is taken to be this form of the crystal, though it may grow in another, or be amorphous.", "method": "Plane-wave PAW DFT. rev-vdW-DF2 made the structures and vibrations, from starts that learned potentials proposed, and r²SCAN+rVV10, optB88-vdW and RPBE are single points on those structures. optB88-vdW is close kin to rev-vdW-DF2, so their agreement shows little, and RPBE has no dispersion, so it binds large fragments too weakly. A star marks what is adsorbed. Each fragment is alone in its cell on a clean face, where a film that grows is crowded and rough. Energies are electronic, with no zero-point energy unless they say so. The slab is Ti24Si48, with its lowest 30 atoms held, in a cell of 1.36 nm² by 25 Å, with a dipole correction. Its k-mesh is 2×2 shifted for structures and 3×3 for energies, which are extrapolated from a Gaussian smearing of 0.2 eV. Each energy had a search for lower electronic states. rev-vdW-DF2's also tested for a magnet, and the other methods have spin only where it found one. Free molecules and solids were relaxed in rev-vdW-DF2 too, in cells and meshes of their own, and each method has one cutoff for them and the slab. Atoms count as bonded within 1.22 times the sum of their covalent radii plus 0.1 Å, and hollows of different stacking aren't told apart. Wavenumbers are with the slab held still, so by the reduced mass the stretch of a bond to one of its atoms is too low, by up to about half where that atom is much the lighter.", "search": "The learned potential PET-MAD relaxed 112 starts, which were made by docking it at random sites. It then tried 96 changes to the lowest. Another learned potential relaxed 144 more starts. DFT relaxed 5 of the proposed structures.", "known_errors": ["Against 9 binding energies of H, O and small molecules on Ru, Rh and Ir, derived from measurements, the mean absolute error was 0.33 eV (29% of the mean size) in rev-vdW-DF2, 0.49 (43%) in r²SCAN+rVV10, 0.33 (29%) in optB88-vdW and 0.29 (25%) in RPBE. In rev-vdW-DF2, all of them were too strong. RPBE's error is mostly that of NH₃ and two alkanes, which it binds too weakly or not at all. In rev-vdW-DF2, 7 differences between them of over 0.2 eV (0.61 on average) were 25% off, and 100% had the right sign. So rev-vdW-DF2 missed our pass mark (0.2 eV and 25%, with differences under 50% off and 85% right in sign). Trends between faces are barely tested. No measured case had a halogen, a precursor or a large ligand, or was on Mo or a compound.", "A random 75 early fragments were searched again, about three times as hard and from another seed. In rev-vdW-DF2 that found a state over 0.1 eV lower (3% of a mean formation energy) in 6 of them, by at most 0.8 eV. The larger ones among them had had about 50 to 65 starts on PET-MAD, where later ones have 112."], "first_starts_that_became_something_else_on_PET-MAD": {"SiIN(CH3)2* + I*": 13, "SiN(CH3)2* + 2 I*": 12}, "formation_energy_eV": {"reaction": "2 CH4(g) + NH3(g) + SiH4(g) + 2 HI(g) → SiI2N(CH3)2* + 5.5 H2(g)", "rev-vdW-DF2": -1.55, "r²SCAN+rVV10": -1.32, "optB88-vdW": -1.63, "RPBE": 0.57, "range": "2.20 eV, 174% of their mean size (0.31 eV without RPBE)", "signs": "differ, but only by RPBE's"}, "in_rev-vdW-DF2": {"bonded": "N to 1 Si; Si to 1 Si and 1 Ti", "bonds_to_the_slab_Å": {"N5–Si(s)": [1.99], "Si10–Ti(s)": [2.55], "Si10–Si(s)": [2.77]}, "own_bonds_Å": {"C1–N5": 1.48, "N5–C6": 1.48, "N5–Si10": 1.94, "Si10–I11": 2.56, "Si10–I12": 2.54}, "bader_charge_e": -0.62, "bader_charges_e": {"C1": 0.28, "N5": -1.49, "C6": 0.28, "Si10": 1.05, "I11": -0.46, "I12": -0.46}, "work_function_eV": {"clean": 4.68, "with_it": 4.55}, "d_band_centre_of_the_bonded_atoms_when_clean_eV": 1.13, "largest_move_of_a_slab_atom_Å": 0.21, "wavenumbers_cm-1": "17 34 39 55 58 102 106 172 189 207 235 257 279 333 343 350 453 497 868 1005 1067 1098 1137 1201 1383 1409 1417 1422 1438 1442 2923 2928 2999 2999 3022 3039", "poses_and_their_eV_above_it_on_the_structures_mesh": [["N to 1 Si; Si to 1 Si and 1 Ti", 0.0], ["N to 1 Si; Si to 2 Si and 1 Ti; I to 1 Si", 0.34]], "structure_Å": "C1 0.00 0.00 2.90; H2 0.75 0.81 2.86; H3 -0.96 0.38 2.54; H4 -0.12 -0.35 3.93; N5 0.46 -1.11 2.03; C6 1.83 -1.52 2.45; H7 2.20 -2.33 1.81; H8 1.81 -1.87 3.50; H9 2.51 -0.66 2.36; Si10 -0.74 -2.56 1.58; I11 -2.86 -1.93 2.87; I12 0.07 -4.53 2.98; Si(s) 0.46 -0.53 0.13; Ti(s) -0.84 -2.57 -0.97"}, "run_times": ["a search for a fragment's poses with the learned potential PET-MAD (84 atoms): 739 s on 16 vCPUs (AMD EPYC).", "relaxations with a learned potential, and not DFT (84 atoms): 28 s on one shared H100.", "rev-vdW-DF2 relaxation of a slab, 6 runs (72 to 84 atoms): 25 to 359 s each on 16 vCPUs (AMD EPYC).", "rev-vdW-DF2 single point on a slab, with a search for lower electronic states, 3 runs (72 to 84 atoms): 14 to 357 s each on 16 vCPUs (AMD EPYC).", "r²SCAN+rVV10 single point on a slab, with a search for lower electronic states, 2 runs (72 to 84 atoms): 85 to 198 s each on 16 vCPUs (AMD EPYC).", "optB88-vdW single point on a slab, with a search for lower electronic states, 2 runs (72 to 84 atoms): 27 to 50 s each on 16 vCPUs (AMD EPYC).", "RPBE single point on a slab, with a search for lower electronic states, 2 runs (72 to 84 atoms): 19 to 61 s each on 16 vCPUs (AMD EPYC).", "rev-vdW-DF2 force constants of an adsorbate by finite differences in the DFT code, 2 runs (84 atoms): 738 to 817 s each on 16 vCPUs (AMD EPYC)."]}